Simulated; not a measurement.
{"formula": "RbSbB2O6", "space_group": "Pmn2_1", "property": "second-order optical susceptibility", "method": {"name": "r²SCAN perturbation theory to third order, for the electrons at low frequency with the ions held", "program": "The DFT code, with our own scripts for the figures over directions", "known_error": "In our tests on 17 crystals with gaps over 1.5 eV in r²SCAN, a main entry was typically 15% from the one measured with infrared light and at worst 3 times it, in NaNO₂, and small entries were far rougher."}, "notes": ["The response has local fields but no excitons, and keeps r²SCAN's own gap, which is about 3.7 eV on its k-mesh, though a mesh can miss the band edges.", "d is half of χ⁽²⁾, in Voigt's notation with x, y and z along a, b and c. Symmetry, and Kleinman's at low frequency, gives the entries that aren't listed, and all change sign in the inverted crystal.", "A powder's d is Kurtz and Perry's root mean square over orientations, which ignores phase matching. The largest d is a size, without its sign.", "Miller's ratio is the powder's d over the cube of the mean linear susceptibility.", "The values leave out spin–orbit coupling.", "The remaining notes are on the crystal's structure and ground state.", "The gap in r²SCAN is typically 20 to 30% too narrow, by our tests."], "caution": "Some of these results are doubtful; see the notes after them.", "values": {"powder_d_pm_per_V": 0.98, "largest_d_with_pump_and_harmonic_polarised_alike_pm_per_V": 1.54, "light_polarised_for_that_d": "at θ = 56° from z and φ = 0° from x", "d_pm_per_V": {"d31": 1.38, "d32": 0.53, "d33": -0.26}, "refractive_indices_for_light_polarised": {"along a": 1.683, "along b": 1.627, "along c": 1.693}, "miller_ratio_pm_per_V": 0.173}, "structure": {"cell": {"a": 7.381, "b": 3.837, "c": 9.429}, "sites": [["Rb", "2a", 0, 0.0619, 0], ["Sb", "2a", 0, 0.3762, 0.4045], ["B", "4b", 0.1698, 0.5181, 0.6858], ["O", "2a", 0, 0.5459, 0.7502], ["O", "2a", 0, 0.8769, 0.4064], ["O", "4b", 0.1852, 0.356, 0.2561], ["O", "4b", 0.1928, 0.3862, 0.5527]], "relaxed_in": "r²SCAN", "starting_structure": "a calculated one from the Materials Cloud three-dimensional crystals database, as copied in the data set Massive Atomic Diversity"}, "ground_state": {"method": "r²SCAN", "program": "dft", "energy_above_hull_meV_per_atom": 25, "magnetic_order": "none"}, "notes_on_the_results": {"notes": ["A vibration at Γ is imaginary, at 58i cm⁻¹, so in r²SCAN the crystal would distort, unless zero-point motion or heat holds it. The values are for the structure as it stands.", "The remaining notes are on the crystal's structure and ground state.", "The crystal lies 25 meV per atom above another structure of this formula, a measured one (COD 7224085) in space group Cc."]}, "run_times": {"this_property": ["r²SCAN DFPT Raman tensors and χ⁽²⁾ with their ground state (20 atoms, 24 k-points, 54-point k-mesh for the density and further k-points of its own for the field's response): 52 s on 16 vCPUs (AMD EPYC)."]}}